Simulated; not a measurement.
{"formula": "BaCaAl4O8", "space_group": "Imm2", "property": "band gap under pressure", "method": {"name": "r²SCAN, from cells of slightly less and more volume with the shape and atoms relaxed, at 0 K", "program": "dft", "known_error": "In our tests of r²SCAN on nine mostly stiff crystals without moments, the gap's dE/d ln V was on average 1.0 eV from the measured one and its dE/dP 7 meV per GPa, though a soft crystal's error per GPa can be many times that."}, "notes": ["The remaining notes are on the crystal's structure and ground state.", "The gap in r²SCAN is typically 20 to 30% too narrow, by our tests."], "structure": {"cell": {"a": 8.147, "b": 9.03, "c": 5}, "sites": [["Ba", "2a", 0, 0, 0], ["Ca", "2b", 0, 0.5, 0.4321], ["Al", "8e", 0.2047, 0.333, 0.9572], ["O", "4c", 0.2046, 0, 0.5592], ["O", "4d", 0, 0.3304, 0.0639], ["O", "8e", 0.2077, 0.3253, 0.6048]], "relaxed_in": "r²SCAN", "starting_structure": "a calculated one, made by putting other elements into a structure from the Materials Project or the Crystallography Open Database and relaxing it with the learned potential PET-OMat"}, "values": {"gap_slope_with_pressure_meV_per_GPa": 61.8, "gap_slope_with_log_volume_eV": -5.86, "least_direct_gap_slope_with_log_volume_eV": -5.52, "hydrostatic_bulk_modulus_GPa": 94.8}, "ground_state": {"method": "r²SCAN", "program": "dft", "energy_above_hull_meV_per_atom": 0, "band_gap_eV": 5.35, "magnetic_order": "none"}, "notes_on_the_results": {"notes": ["With 2% less and more volume (steps of 0.02 in ln V), and the shape and atoms relaxed, the pressure changes by +2.00 and −1.80 GPa, which is a bulk modulus of 94.8 GPa. Each 1% of volume changes a by 0.40%, b by 0.26% and c by 0.34%.", "The r²SCAN gap changes by +117 meV when squeezed and by −117 meV when stretched, so dE/d ln V is −5.86 eV and dE/dP is 61.8 meV per GPa.", "The least direct gap changes by +112 meV when squeezed and by −109 meV when stretched, so its dE/d ln V is −5.52 eV and its dE/dP is 58.2 meV per GPa."]}, "run_times": {"this_property": ["r²SCAN relaxation in a fixed cell, 6 runs (14 atoms, 256 k-points): from 9 s (2 steps) to 27 s (4 steps) on 16 vCPUs (AMD EPYC), summing to 95 s.", "r²SCAN single point with band energies, 3 runs (14 atoms, bands at 35 k-points): from 15 s (45 k-points) to 16 s (72 k-points) on 4 vCPUs (AMD EPYC), summing to 46 s.", "Together these used 28 vCPU-minutes."]}}